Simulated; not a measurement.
{"formula": "V2AlC", "space_group": "P6_3/mmc", "property": "the optical frequencies, with the atoms that move in each", "method": {"name": "lattice dynamics at Γ, starting from the crystal as relaxed in HSEsol", "program": "our DFT code", "run_in": "HSEsol", "as_run": ["Our DFT code calculated the vibrations at Γ from displacements in HSEsol, for the relaxed crystal. No second code here has checked a metal's vibrations in a hybrid."], "in_general": "The harmonic frequencies at the zone centre of the primitive cell are calculated in the ground state's own method and magnetic order, for a metal or an insulator. They leave out the longitudinal shift, anharmonicity and the rest of the zone, so they can't show that a crystal is stable. Against 15 or more crystals' measurements, r²SCAN's and HSE06's highest frequency was typically 2 or 3% off, more if soft. Our DFT code gives the force constants, or VASP the forces on displaced atoms, from which our own scripts take them. The scripts impose the crystal's symmetry and the acoustic sum rule, and find the modes."}, "caution": "Some of these results are doubtful; see the notes after them.", "structure": {"cell": {"a": 2.857, "c": 12.918}, "sites": [["V", "4f", "1/3", "2/3", 0.5848], ["Al", "2c", "1/3", "2/3", 0.25], ["C", "2a", 0, 0, 0]], "relaxed_in": "HSEsol", "starting_structure": "a calculated one from the Materials Project"}, "values": {"lowest_optical_vibration_at_Γ_in_cm⁻¹": 116, "highest_vibration_at_Γ_without_the_longitudinal_shift_in_cm⁻¹": 738}, "notes_on_the_results": {"notes": ["Our DFT code calculated the vibrations at Γ from displacements in HSEsol, for the relaxed crystal. No second code here has checked a metal's vibrations in a hybrid.", "Optical vibrations at Γ in cm⁻¹, each with the element that has the largest share of its kinetic energy: 116 (×2, 90% V), 168 (×2, 88% Al), 173 (90% V), 205 (×2, 81% Al), 271 (×2, 100% V), 272 (×2, 88% V), 273 (65% Al), 363 (81% Al), 377 (100% V), 403 (65% V), 705 (90% C), 706 (90% C), 737 (×2, 90% C), 738 (×2, 90% C).", "Each element's frequency in cm⁻¹, if one of its atoms moved in every primitive cell, all in step, with the other atoms held, as a root mean square over sites and directions: V 284, Al 241 and C 690. That leaves out the forces between an atom and its own copies, the nearest 2.9 Å away, so an atom that moved alone could be far faster. The root mean square of all the frequencies at Γ, with the three acoustic ones as zero, is 417 cm⁻¹."]}, "run_times": {"this_calculation": ["Our DFT code, HSEsol finite-difference Γ-point phonons with their ground state (8 atoms, 1,156 k-points): 12 min on 32 vCPUs (AMD EPYC).", "Our DFT code, r²SCAN single point with band energies (8 atoms, 588 k-points, bands at 192 k-points): 9 s on 4 vCPUs (Intel Xeon).", "Together these used 6.2 vCPU-hours."]}}